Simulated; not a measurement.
{"reaction": "[AsO₂(OH)₂]⁻ + C₃H₄O₄ ⇌ [As(C₃H₂O₄)(OH)₄]⁻", "what": "Exchange of hydroxide, oxide or water for C₃H₄O₄, to give As(V) with 1 × malonate, at a net charge of −1", "ligand": {"name": "malonate", "as_a_neutral_molecule": "C₃H₄O₄", "SMILES_without_its_movable_protons,_and_with_its_donors_numbered": "[O-:1]C(=[O:2])CC([O-:3])=[O:4]"}, "about": "An equilibrium in water at 25 °C and infinite dilution, of the sort that decides what wet etches, cleans and polishes dissolve and keep in solution. A complex here has one central atom, and is given in its lowest form found, with whatever number of bound waters that has. Ions and ligands are crossed to fill series, so many of these species would really precipitate, polymerise or react further, or form too slowly to be seen, and none of that is considered.", "series": ["Exchange of hydroxide, oxide or water for C₃H₄O₄, to give M(V) with 1 × malonate, at a net charge of −1", "Exchange of hydroxide, oxide or water for L, with a charge of 0, to give As(V) with 1 × L, at a net charge of −1", "Exchange of hydroxide, oxide or water for C₃H₄O₄, to give As(V) with n × malonate, at a net charge of −1", "Exchange of hydroxide, oxide or water for C₃H₄O₄, to give As(V) with 1 × malonate, at a net charge of q"], "method": {"solvent": "There are two models of the water, both inside a continuum. The fuller one gives each solute 12 explicit outer waters, beyond any that are bound to its centre. The other has no outer waters. The continuum has no hydrogen bonds, and hydrates small or highly charged ions too weakly, so without outer waters a reaction that neutralises charge is often too favourable by many powers of ten.", "structures": "The learned potential OrbMol-v2, with a cheap continuum and corrections from DFT, searched the number of bound waters, the donors, the protons' places, the shape and the conformation. The lowest forms were then relaxed in B3LYP-D4 by PySCF, in C-PCM water with SMD's radii, with def2-SVP on H to F, def2-TZVP on heavier atoms (less the main groups' f functions), and diffuse functions on N, chalcogens and halogens. They were ranked by their free energy in ωB97M-V, the main method, less 8 kJ/mol for each bound water, which is our estimate of its gain from outer waters. The lowest was given outer waters, as were any close second and any likely form with one or two more bound waters, which may last only among outer ones. The lowest of those was then taken, by that method and the potential's vibrations, or by DFT's own where those were in doubt. It's used in every method. The model with no outer waters uses the form from which that cluster was begun, which needn't be its own lowest. Except under its clusters, a species is described below as it is with no outer waters.", "outer_waters": "The learned potential searched about 250 arrangements of the outer waters on that form, and B3LYP-D4 relaxed the whole of the likeliest cluster in which the solute keeps its protons and ligands. Its vibrations are from one-sided differences of DFT's forces, less the potential's estimate of their anharmonic error. A solute X has the chemical potential of X(H₂O)₁₂, less that of (H₂O)₁₂ at a twelfth of the liquid's concentration. One minimum so stands for the liquid's many arrangements. Bound waters may come off as it relaxes, which leaves more than 12 outer ones, and those further ones are subtracted at water's own chemical potential. The solute's conformation isn't searched again among the waters, so it may keep an inner hydrogen bond that they would really open. A free ligand, or an ion with only water's ligands, usually has the mean of two or three independent searches. Any CCSD(T) value with outer waters is ωB97M-V's, plus what CCSD(T) changes in the reaction without them, in which each proton is for this counted as H₃O⁺ less H₂O. There is none if a species has another form among the waters.", "free_energies": "All methods share the terms for nuclear motion: a rigid rotor with B3LYP-D4's unscaled harmonic vibrations, from differences of its forces, with Grimme's free-rotor entropy for modes under about 100 cm⁻¹. Small imaginary wavenumbers, which waters' nearly free turns often give, count as real. The terms include the spin's multiplicity and the symmetry number, which for a complex and its clusters is that of its donors on the nearest ideal polyhedron, halved if it's chiral and its ligand isn't. A linear complex has the whole molecule's, if that is larger. Other forms, conformers and orbital degeneracy aren't counted. Solutes are at 1 mol/L, and water is the pure liquid.", "open_forms": "Where one of the free ligand's lowest forms was closed by a hydrogen bond from an acidic OH, its open conformers were searched too, and the lowest was also given outer waters, unless it lay far higher.", "energies": "Final energies are single points by PySCF, in the def2-TZVPD basis with density fitting, in SMD's continuum of water at 25 °C, with SMD18's radii for Br and I and at least 2 Å for each metal. Elements past Kr have def2's scalar-relativistic core potentials, and there is no other relativity, no spin–orbit coupling and no counterpoise correction. The second continuum is C-PCM, with 1.2 times the van der Waals radii (1.32 Å for H, and at least 2.4 Å for metals) and no surface tensions. The values in a vacuum are on the same structures. There most ions with two or more negative charges don't bind their last electrons, which only the basis holds in. CCSD(T) is a composite estimate of its basis limit in a vacuum, with ωB97M-V's solvation energy added: Hartree–Fock in quadruple zeta, MP2's correlation extrapolated from triple and quadruple zeta (both by PySCF), and Psi4's DLPNO-CCSD(T) less its local MP2 in triple zeta, with its normal cut-offs, but for a tight one on pairs and looser ones on triples. The bases are jun-cc-pV(n+d)Z for H, B to F and Al to Cl, cc-pwCVnZ for the d block, and aug-cc-pwCVnZ less its highest diffuse shell for the heavier p block, with core potentials from Cu on. The d block's outer cores and the heavier p block's d shells are correlated, and other cores are frozen. On 14 small reactions of ours, the local approximation was 0.014 eV (0.6% of their mean size) from canonical CCSD(T) on average, and at most 0.04 eV (3%), and bound every complex a little too weakly.", "water": "With outer waters, a water molecule's chemical potential is the step from (H₂O)₁₂ to (H₂O)₁₃, by the means of about 16 searches of each. Without them, it's that of one molecule in the continuum, at 55.34 mol/L.", "properties": "Charges, spins and Wiberg's bond orders are of ωB97M-V's orbitals in SMD, in intrinsic atomic orbitals that are built on the free atoms' Hartree–Fock orbitals. The frontier levels are that calculation's too, where the lowest empty one is often a diffuse state, and the dipole is about the centre of mass.", "tests": "Of 464 species that were searched again with twice the starts, 13 came out over 14 kJ/mol lower with outer waters, which is 2.5 powers of ten in a constant, and 13 as much higher. The largest fall was 25 kJ/mol. Of 925 searches of outer waters on ions that had several, 1 ended over 25 kJ/mol above their middle one, or the lower of two. Such a stray is left out, but wouldn't be noticed in a complex with a ligand, which nearly always has only one. In 189 reactions with no outer waters, ωB97M-V/def2-QZVPPD was 2.9 kJ/mol from the main method on average (4.2% of their free energies' mean size). In 189 reactions with no outer waters, ωB97M-V by Psi4 was 0.9 kJ/mol from the main method on average (1.3% of their free energies' mean size).", "runs": "The runs below include those on rival forms, whose warnings needn't apply to the forms that are used."}, "results": [{"model": "with 12 outer waters", "equation": "[AsO₂(OH)₂]⁻ + C₃H₄O₄ ⇌ [As(C₃H₂O₄)(OH)₄]⁻", "known_error": "We found too few measured constants of this sort to check it. As a rough guide, this is the check of our binding constants. Against 553 binding constants that were measured, or follow from measured constants, ωB97M-V's values with 12 outer waters were 2.5 powers of ten off on average (50% of their mean size), with a mean error of +1.8.", "scatter": "Independent searches of one solute's outer waters scatter by about 6 kJ/mol, which here is a standard deviation of about 1.3 in the value.", "log₁₀ K of exchange": {"ωB97M-V": -5.4, "PBE0-D3(BJ)": -6.9, "r²SCAN-D4": -6.2, "CCSD(T)": -9.3}, "agreement": "The 4 methods agree in sign, and span 3.9, or 72% of ωB97M-V's value. They share the structures and the model of the water, whose errors aren't in that spread."}, {"model": "with no outer waters", "equation": "[AsO₂(OH)₂]⁻ + C₃H₄O₄ ⇌ [As(C₃H₂O₄)(OH)₄]⁻", "known_error": "We found too few measured constants of this sort to check it. As a rough guide, this is the check of our binding constants. Against 553 binding constants that were measured, or follow from measured constants, ωB97M-V's values with no outer waters were 9.3 powers of ten off on average (185% of their mean size), with a mean error of +9.3.", "log₁₀ K of exchange": {"ωB97M-V": -2.8, "PBE0-D3(BJ)": -2.1, "r²SCAN-D4": -0.6, "LC-ωPBE-D3(BJ)": -3.1, "CCSD(T)": -6.6}, "agreement": "The 5 methods agree in sign, and span 6.0, or 214% of ωB97M-V's value. They share the structures and the model of the water, whose errors aren't in that spread.", "in_another_continuum": {"ωB97M-V in C-PCM": -0.9}}], "free_energy's_parts_kJ_per_mol": {"ωB97M-V energy in a vacuum": -132.9, "ωB97M-V SMD solvation": 89.9, "B3LYP-D4 nuclear motion, with spin and symmetry": 58.9, "total with no outer waters": 15.9, "ωB97M-V change to the model with outer waters": 15.2, "total with 12 outer waters": 31.0}, "species": [{"species": "[AsO₂(OH)₂]⁻", "spin": "singlet", "coordination_number": 4, "shape": "tetrahedral", "bonds_to_the_centre": [{"donor": "O", "B3LYP-D4_lengths_Å": [1.654, 1.66], "ωB97M-V_bond_orders": [1.12, 1.11]}, {"donor": "OH", "B3LYP-D4_lengths_Å": [1.787, 1.787], "ωB97M-V_bond_orders": [0.69, 0.69]}], "ωB97M-V_charges_e": {"As": 2.11, "OH, on average": -0.45, "O, on average": -1.1}, "most_positive_proton": {"on": "O", "ωB97M-V_charge_e": 0.419, "B3LYP-D4_bond_length_Å": 0.973}, "ωB97M-V_levels_eV": {"highest filled": -10.244, "lowest empty": 0.754}, "ωB97M-V_dipole_D": 7.17, "ωB97M-V_SMD_solvation_energy_kJ_per_mol": -327.8, "CCSD_T1_diagnostic": 0.016, "B3LYP-D4_zero_point_energy_kJ_per_mol": 85.8, "symmetry_number": 2, "searched": {"relaxations by the learned potential": 264, "constitutions ranked by DFT": 10, "forms that DFT began to relax": 4}, "its_clusters_with_outer_waters": [{"hydrogen_bonds_given_to_the_outer_waters": 2, "hydrogen_bonds_taken_from_them": 6, "ωB97M-V_charge_on_them_e": -0.26, "B3LYP-D4_bonds_to_the_centre_Å": {"O": [1.666, 1.681], "OH": [1.752, 1.754]}, "ωB97M-V_chemical_potential_less_that_with_no_outer_waters_kJ_per_mol": -14.2}, {"hydrogen_bonds_given_to_the_outer_waters": 2, "hydrogen_bonds_taken_from_them": 8, "ωB97M-V_charge_on_them_e": -0.33, "B3LYP-D4_bonds_to_the_centre_Å": {"O": [1.673, 1.679], "OH": [1.744, 1.756]}, "ωB97M-V_chemical_potential_less_that_with_no_outer_waters_kJ_per_mol": -25.2}, {"hydrogen_bonds_given_to_the_outer_waters": 2, "hydrogen_bonds_taken_from_them": 7, "ωB97M-V_charge_on_them_e": -0.28, "B3LYP-D4_bonds_to_the_centre_Å": {"O": [1.665, 1.678], "OH": [1.757, 1.757]}, "ωB97M-V_chemical_potential_less_that_with_no_outer_waters_kJ_per_mol": -21.3}]}, {"species": "C₃H₄O₄", "spin": "singlet", "the_ligands'_movable_protons_are_on": {"carboxyl O": 2}, "most_positive_proton": {"on": "O", "ωB97M-V_charge_e": 0.434, "B3LYP-D4_bond_length_Å": 0.977}, "ωB97M-V_most_negative_donor's_charge_e": -0.59, "ωB97M-V_levels_eV": {"highest filled": -10.992, "lowest empty": 0.852}, "ωB97M-V_dipole_D": 4.01, "ωB97M-V_SMD_solvation_energy_kJ_per_mol": -56.5, "CCSD_T1_diagnostic": 0.0157, "B3LYP-D4_zero_point_energy_kJ_per_mol": 200.4, "symmetry_number": 1, "searched": {"relaxations by the learned potential": 352, "constitutions ranked by DFT": 2, "forms that DFT began to relax": 8}, "other_forms": [{"form": "C₃H₄O₄", "spin": "singlet", "the_ligands'_movable_protons_are_on": {"carboxyl O": 2}, "conformation": "closed by a hydrogen bond from an acidic OH to another of its oxygens", "free_energy_above_it_with_no_outer_waters_kJ_per_mol": {"ωB97M-V": -3.6, "PBE0-D3(BJ)": -7.9, "r²SCAN-D4": -8.0, "LC-ωPBE-D3(BJ)": -5.3}}], "forms_compared_with_outer_waters": {"about": "Each is from its own search, and as DFT left it. Their free energies are by ωB97M-V and the learned potential's vibrations, and are unsure by about 10 kJ/mol. ", "forms": [{"form": "C₃H₄O₄", "spin": "singlet", "the_ligands'_movable_protons_are_on": {"carboxyl O": 2}, "free_energy_kJ_per_mol": 0}, {"form": "C₃H₄O₄", "spin": "singlet", "the_ligands'_movable_protons_are_on": {"carboxyl O": 2}, "conformation": "closed by a hydrogen bond from an acidic OH to another of its oxygens", "free_energy_kJ_per_mol": 7}]}, "its_clusters_with_outer_waters": [{"hydrogen_bonds_given_to_the_outer_waters": 2, "hydrogen_bonds_taken_from_them": 4, "ωB97M-V_charge_on_them_e": 0.11, "ωB97M-V_chemical_potential_less_that_with_no_outer_waters_kJ_per_mol": 4.6}, {"hydrogen_bonds_given_to_the_outer_waters": 2, "hydrogen_bonds_taken_from_them": 5, "ωB97M-V_charge_on_them_e": 0.05, "ωB97M-V_chemical_potential_less_that_with_no_outer_waters_kJ_per_mol": -3.6}, {"hydrogen_bonds_given_to_the_outer_waters": 2, "hydrogen_bonds_taken_from_them": 3, "ωB97M-V_charge_on_them_e": 0.13, "ωB97M-V_chemical_potential_less_that_with_no_outer_waters_kJ_per_mol": 4.9}]}, {"species": "[As(C₃H₂O₄)(OH)₄]⁻", "spin": "singlet", "coordination_number": 5, "shape": "trigonal bipyramidal", "opposite_each_other": ["OH and carboxyl O of C₃H₂O₄"], "bonds_to_the_centre": [{"donor": "carboxyl O of C₃H₂O₄", "B3LYP-D4_lengths_Å": [1.975], "ωB97M-V_bond_orders": [0.43]}, {"donor": "OH", "B3LYP-D4_lengths_Å": [1.733, 1.746, 1.76, 1.793], "ωB97M-V_bond_orders": [0.83, 0.81, 0.77, 0.7]}], "ωB97M-V_charges_e": {"As": 2.16, "C₃H₂O₄": -1.43, "OH, on average": -0.43}, "most_positive_proton": {"on": "O", "ωB97M-V_charge_e": 0.426, "B3LYP-D4_bond_length_Å": 0.975}, "ωB97M-V_levels_eV": {"highest filled": -9.825, "lowest empty": 0.6}, "ωB97M-V_dipole_D": 15.17, "ωB97M-V_SMD_solvation_energy_kJ_per_mol": -294.4, "CCSD_T1_diagnostic": 0.0158, "B3LYP-D4_zero_point_energy_kJ_per_mol": 292.1, "symmetry_number": 3, "searched": {"relaxations by the learned potential": 220, "constitutions ranked by DFT": 24, "forms that DFT began to relax": 9}, "other_forms": [{"form": "[As(C₃H₃O₄)(OH)₅]⁻", "spin": "singlet", "shape": "octahedral", "donors": {"carboxyl O of C₃H₃O₄": 1, "OH": 5}, "the_ligands'_movable_protons_are_on": {"carboxyl O": 1}, "free_energy_above_it_with_no_outer_waters_kJ_per_mol": {"ωB97M-V": 16.6, "PBE0-D3(BJ)": 19.6, "r²SCAN-D4": 12.8, "LC-ωPBE-D3(BJ)": 19.5}}, {"form": "[AsO₂(C₃H₃O₄)(OH)]⁻", "spin": "singlet", "shape": "tetrahedral", "donors": {"carboxyl O of C₃H₃O₄": 1, "O": 2, "OH": 1}, "the_ligands'_movable_protons_are_on": {"carboxyl O": 1}, "free_energy_above_it_with_no_outer_waters_kJ_per_mol": {"ωB97M-V": 7.6, "PBE0-D3(BJ)": 4.9, "r²SCAN-D4": 11.0, "LC-ωPBE-D3(BJ)": 4.4}}], "B3LYP-D4_harmonic_wavenumbers_cm⁻¹": "30 59 94 140 147 152 209 216 230 273 293 309 318 348 373 394 436 492 578 629 638 668 712 721 757 782 809 870 918 970 986 1042 1089 1165 1267 1297 1320 1363 1405 1413 1581 1642 2848 3075 3129 3151 3733 3770", "B3LYP-D4_atoms_Å": "As 0.000 0.000 0.000; O 1.770 0.876 -0.010; C 2.773 0.541 -0.779; O 3.018 -0.630 -1.100; C 3.561 1.710 -1.296; C 2.782 2.510 -2.371; O 1.540 2.300 -2.516; O 3.449 3.336 -3.033; H 4.516 1.375 -1.720; H 3.769 2.407 -0.469; O -0.038 0.684 1.621; O -1.677 -0.632 0.027; O 0.727 -1.574 -0.213; O -0.398 0.986 -1.368; H -0.929 0.552 1.995; H 1.676 -1.447 -0.509; H 0.410 1.484 -1.735; H -1.757 -1.377 0.646", "forms_compared_with_outer_waters": {"about": "Each is from its own search, and as DFT left it. Their free energies are by ωB97M-V and the learned potential's vibrations, and are unsure by about 10 kJ/mol. ", "forms": [{"form": "[As(C₃H₂O₄)(OH)₄]⁻", "spin": "singlet", "shape": "trigonal bipyramidal", "donors": {"carboxyl O of C₃H₂O₄": 1, "OH": 4}, "free_energy_kJ_per_mol": 0}, {"form": "[As(C₃H₃O₄)(OH)₅]⁻", "spin": "singlet", "shape": "octahedral", "donors": {"carboxyl O of C₃H₃O₄": 1, "OH": 5}, "the_ligands'_movable_protons_are_on": {"carboxyl O": 1}, "free_energy_kJ_per_mol": 19}]}, "its_clusters_with_outer_waters": [{"hydrogen_bonds_given_to_the_outer_waters": 2, "hydrogen_bonds_taken_from_them": 6, "ωB97M-V_charge_on_them_e": -0.18, "B3LYP-D4_bonds_to_the_centre_Å": {"carboxyl O of C₃H₂O₄": [2.013], "OH": [1.736, 1.743, 1.754, 1.773]}, "ωB97M-V_chemical_potential_less_that_with_no_outer_waters_kJ_per_mol": -3.2}], "the_first_cluster's_B3LYP-D4_atoms_Å": "As 0.000 0.000 0.000; O 1.123 1.651 -0.249; C 2.314 1.691 -0.770; O 3.150 0.786 -0.634; C 2.572 2.924 -1.598; C 1.620 3.021 -2.801; O 0.848 2.052 -3.060; O 1.675 4.077 -3.483; H 3.608 2.938 -1.963; H 2.418 3.819 -0.976; O -0.703 0.992 1.249; O -1.090 -1.393 0.127; O 1.445 -0.897 0.430; O -0.415 0.185 -1.676; H -1.626 0.704 1.527; H 2.252 -0.373 0.137; H 0.120 0.909 -2.121; H -1.199 -1.689 1.077; O -1.718 2.970 -3.431; H -0.837 2.548 -3.306; H -1.532 3.624 -4.140; O 1.302 -1.605 3.155; H 1.452 -0.820 3.704; H 1.458 -1.302 2.234; O -1.326 -2.207 2.672; H -1.911 -1.604 3.155; H -0.412 -1.980 2.977; O -3.583 3.335 2.005; H -2.643 3.588 1.787; H -3.824 3.840 2.796; O -1.058 3.796 1.162; H -0.803 2.854 1.080; H -1.281 4.090 0.243; O -1.955 4.719 -1.264; H -1.815 4.100 -2.018; H -2.903 4.587 -1.032; O -3.658 -0.396 -0.533; H -3.704 0.001 0.364; H -2.780 -0.830 -0.508; O -3.213 0.665 2.006; H -3.428 0.222 2.840; H -3.440 1.625 2.127; O -3.997 1.804 -2.194; H -3.175 2.112 -2.628; H -3.760 1.015 -1.652; O -0.416 4.773 -5.126; H -0.243 4.462 -6.027; H 0.376 4.494 -4.601; O 3.239 6.194 -2.721; H 2.874 6.952 -3.199; H 2.675 5.430 -2.996; O -4.571 3.963 -0.563; H -4.428 3.143 -1.096; H -4.339 3.719 0.358"}], "run_times": ["a search by a learned potential (OrbMol-v2, with a cheap continuum), with single points by B3LYP-D4 in C-PCM water in PySCF, 3 runs (3 to 13 atoms): 18 to 197 s each on 8 vCPUs (AMD EPYC, Intel Xeon).", "relaxation of the likeliest forms by B3LYP-D4 in C-PCM water, in PySCF, 2 runs (13 to 21 atoms): 96 to 431 s each on 8 vCPUs (AMD EPYC, Intel Xeon).", "a search by a learned potential (OrbMol-v2, with a cheap continuum), with single points and forces by B3LYP-D4 in C-PCM water in PySCF, 2 runs (11 to 13 atoms): 88 to 156 s each on 8 vCPUs (AMD EPYC).", "relaxation of the likeliest forms by B3LYP-D4 in C-PCM water, in PySCF, 3 runs (3 to 11 atoms): 17 to 144 s each on 4 vCPUs (AMD EPYC).", "vibrations by B3LYP-D4 in C-PCM water, in PySCF, 4 runs (3 to 11 atoms): 5 to 209 s each on 4 vCPUs (AMD EPYC).", "def2-TZVPD single points in PySCF, in four functionals in SMD water, and in ωB97M-V also in C-PCM and a vacuum, 12 runs (3 to 21 atoms): 11 to 826 s each on 4 vCPUs (AMD EPYC, Intel Xeon).", "a search for forms with more bound waters by a learned potential (OrbMol-v2, with a cheap continuum), with single points by B3LYP-D4 in C-PCM water in PySCF (13 atoms): 39 s on 8 vCPUs (AMD EPYC).", "a search of outer waters by a learned potential (OrbMol-v2, with a cheap continuum), 11 runs (43 to 57 atoms): 589 to 1,184 s each on 32 vCPUs (AMD EPYC).", "relaxation with outer waters by B3LYP-D4 in C-PCM water, in PySCF, 11 runs (43 to 57 atoms): 324 to 1,772 s each on 16 vCPUs (AMD EPYC, Intel Xeon).", "vibrations with outer waters by B3LYP-D4 in C-PCM water, in PySCF, 9 runs (43 to 54 atoms): 1,572 to 2,318 s each on 32 vCPUs (AMD EPYC).", "def2-TZVPD single points in PySCF, in three functionals in SMD water, 9 runs (43 to 47 atoms): 516 to 1,094 s each on 16 vCPUs (AMD EPYC, Intel Xeon).", "a search by a learned potential (OrbMol-v2, with a cheap continuum), with single points and forces by B3LYP-D4 in C-PCM water in PySCF (21 atoms): 402 s on 16 vCPUs (AMD EPYC).", "vibrations by B3LYP-D4 in C-PCM water, in PySCF, 3 runs (15 to 21 atoms): 304 to 776 s each on 16 vCPUs (AMD EPYC, Intel Xeon).", "def2-TZVPD single points in PySCF, in three functionals in SMD water, 2 runs (54 to 57 atoms): 1,013 to 1,055 s each on 32 vCPUs (AMD EPYC, Intel Xeon)."]}